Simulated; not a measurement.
{"formula": "La4RuPd2", "space_group": "C2/m", "property": "electric field gradients and quadrupole couplings", "method": {"name": "r²SCAN", "program": "our DFT code", "known_error": "In our tests on 74 crystals, 83 quadrupole couplings of various elements lay typically 10% from the measured ones, and within 25% four times in five, though small ones can be far off."}, "notes": ["The gradients are for atoms at rest. Vzz is the tensor's principal value of largest size. A coupling is the size of eQVzz/h, for the isotope's tabulated quadrupole moment Q (Stone, IAEA, INDC(NDS)-0833, 2021). A site's number counts its element's sites in the structure's order.", "The gradient at Pd is what is left of large parts that cancel. In our repeats of gradients over 0.3 × 10²¹ V/m² that passed our other checks, our DFT code's and VASP's sizes differed by over a quarter at 3 of 36 sites of Pd and 12 of 55 of Pt."], "caution": "Some of these results are doubtful; see the notes after them.", "structure": {"cell": {"a": 13.731, "b": 4.068, "c": 8.754, "beta": 126.1}, "sites": [["La", "4i", 0.0689, 0, 0.3669], ["La", "4i", 0.3277, 0, 0.9125], ["Ru", "2a", 0, 0, 0], ["Pd", "4i", 0.3824, 0, 0.3161]], "relaxed_in": "r²SCAN", "starting_structure": "a calculated one from the Alexandria database"}, "values": {"sites": {"La1": {"Vzz_1e21_V_per_m2": 4.53, "asymmetry": 0.54, "Vzz_axis": "at 14° to its shortest bond (to Ru)", "isotope": "139La", "quadrupole_coupling_size_MHz": 22.5, "highest_NQR_line_MHz": 4.68}, "La2": {"Vzz_1e21_V_per_m2": 5.1, "asymmetry": 0.66, "Vzz_axis": "at 73° to its shortest bond (to Ru)", "isotope": "139La", "quadrupole_coupling_size_MHz": 25.4, "highest_NQR_line_MHz": 5.19}, "Ru": {"Vzz_1e21_V_per_m2": 6.02, "asymmetry": 0.12, "isotope": "101Ru", "quadrupole_coupling_size_MHz": 66.9, "highest_NQR_line_MHz": 20.0}, "Pd": {"Vzz_1e21_V_per_m2": -6.28, "asymmetry": 0.9, "isotope": "105Pd", "quadrupole_coupling_size_MHz": 100, "highest_NQR_line_MHz": 27.0}}}, "ground_state": {"method": "r²SCAN", "program": "our DFT code", "energy_above_hull_meV_per_atom": 31, "magnetic_order": "none"}, "notes_on_the_results": {"notes": ["At Ru and Pd, a coarser mesh of k-points may change the gradient by up to a quarter, or by 0.04 × 10²¹ V/m² where it is small.", "Where the asymmetry is near 1, Vzz's sign and axis say little."]}, "run_times": {"this_property": ["Our DFT code, r²SCAN single point with electric field gradients, 2 runs (7 atoms): 17 s (1,080 k-points) and 28 s (1,920 k-points) on 16 vCPUs (AMD EPYC)."]}}